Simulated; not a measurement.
{"formula": "RbNpO2(CO3)", "space_group": "Pmn2_1", "property": "band gap", "method": {"name": "HSE06, without phonons or spin–orbit coupling", "program": "dft", "known_error": "We have no test on such magnets, and in our tests on four magnetic dioxides of actinides HSE06 missed the measured gap by 0.3 eV on average."}, "notes": ["Spin–orbit coupling, which is left out, splits a partly filled f shell, and may change this gap markedly.", "Coordinates of k are in the reciprocal axes of the conventional cell.", "The remaining notes are on the crystal's structure and ground state.", "A partly filled 5f shell has several states in r²SCAN, and a calculation can end in one that is up to 0.1 eV per atom above the lowest, with another gap and another ranking of the magnetic orders.", "The ground state's moments on neptunium are the spins alone, without the orbital moments that spin–orbit coupling brings. The real moments on neptunium, and their order, may be quite different, or they may vanish.", "r²SCAN puts the filled 5f levels of neptunium too high and the empty ones too low, so the real gap may be much wider than r²SCAN's, as it was by 1.5 to 2 eV in our tests of three dioxides.", "r²SCAN can choose the wrong magnetic order, or give one to a crystal that really has none."], "caution": "The crystal's structure or ground state is in some doubt; see the notes after the results.", "structure": {"cell": {"a": 4.933, "b": 4.408, "c": 13.068}, "sites": [["Rb", "2a", 0, 0.1135, 0], ["Np", "2a", 0, 0.6286, 0.275], ["C", "2a", 0, 0.7487, 0.777], ["O", "2a", 0, 0.4566, 0.7883], ["O", "2a", 0, 0.6117, 0.1351], ["O", "2a", 0, 0.6474, 0.4148], ["O", "4b", 0.2307, 0.8794, 0.7725]], "relaxed_in": "r²SCAN", "starting_structure": "a guess, made by putting other elements into another crystal's structure, and relaxing or resizing it with learned potentials"}, "values": {"band_gap_eV": 3.97, "gap_type": "direct", "valence_top_at": "zone-boundary point k = (0, 0.5, 0)", "conduction_bottom_at": "zone-boundary point k = (0, 0.5, 0)", "least_direct_gap_eV": 3.97, "band_gap_with_spin_orbit_eV": null}, "ground_state": {"method": "r²SCAN", "program": "dft", "energy_above_hull_meV_per_atom": 0, "band_gap_eV": 1.72, "band_gap_with_spin_orbit_eV": 1.66, "magnetic_order": "ferromagnetic", "kind_of_order_is_decided_in_this_method": false}, "notes_on_the_results": {"notes": ["Both edges belong to the majority spin.", "HSE06 with spin–orbit coupling isn't set up here for magnets. The change that the coupling makes in r²SCAN would leave a gap of 3.91 eV, but what it does to this partly filled shell there needn't hold in HSE06.", "The remaining notes are on the crystal's structure and ground state.", "The magnetic order is undecided, since the lowest states are too close to rank with confidence."]}, "run_times": {"this_property": ["HSE06 single point with band energies, 2 runs (16 atoms, 36 k-points, bands at 5 k-points, spin-polarised): 4.8 to 5.7 min each on 16 vCPUs (Intel Xeon).", "PBEsol+U single point, 3 runs (16 atoms, 12 k-points, spin-polarised): 22 to 65 s each on 4 vCPUs (Intel Xeon), summing to 2.1 min.", "PBEsol+U search for the lowest filling of the orbitals (16 atoms, 12 k-points, spin-polarised, light settings): 62 s on 4 vCPUs (Intel Xeon).", "Together these used 3.0 vCPU-hours."]}}